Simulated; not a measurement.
{"formula": "Na4AgAt5", "space_group": "R-3m", "property": "electric field gradients and quadrupole couplings", "method": {"name": "r²SCAN+rVV10", "program": "dft", "known_error": "In our tests on 74 crystals, 83 quadrupole couplings of various elements lay typically 10% from the measured ones, and within 25% four times in five, though small ones can be far off."}, "notes": ["The gradients are for atoms at rest. Vzz is the tensor's principal value of largest size. A coupling is the size of eQVzz/h, for the isotope's tabulated quadrupole moment Q (Stone, IAEA, INDC(NDS)-0833, 2021). A site's number counts its element's sites in the structure's order.", "Spin–orbit coupling is left out, which can move the gradients at and beside At. In our tests it moved some heavy elements' by next to nothing, and Bi's in Bi₂Se₃ by over half.", "We haven't compared a gradient at At1, At2 and At3 with measurement, so the known error doesn't cover it.", "The remaining notes are on the crystal's structure and ground state.", "Nearly all the compounds of At from which the hull is built are copies of like elements' compounds, so a missing competing phase is likelier than usual.", "Spin–orbit coupling, left out unless a result names it, is strong in At. In our r²SCAN tests it raised four astatides' formation energies by 0.2 eV per At atom, lowered KAtF₄'s by as much, and narrowed the astatides' gaps by up to 0.9 eV.", "The gap in r²SCAN+rVV10 is typically 20 to 30% too narrow, by our tests.", "With spin–orbit coupling a gap in r²SCAN+rVV10 is usually too narrow, so it needn't be nearer the real one than the gap without."], "values": {"sites": {"Na1": {"Vzz_1e21_V_per_m2": -0.038, "asymmetry": 0.0, "Vzz_axis": "along c", "isotope": "23Na", "quadrupole_coupling_size_MHz": 0.095, "highest_NQR_line_MHz": 0.047}, "Na2": {"Vzz_1e21_V_per_m2": -0.018, "asymmetry": 0.0, "Vzz_axis": "along c", "isotope": "23Na", "quadrupole_coupling_size_MHz": 0.045, "highest_NQR_line_MHz": 0.023}, "Ag": {"Vzz_1e21_V_per_m2": 0.76, "asymmetry": 0.0}, "At1": {"Vzz_1e21_V_per_m2": 3.48, "asymmetry": 0.0}, "At2": {"Vzz_1e21_V_per_m2": 3.72, "asymmetry": 0.0}, "At3": {"Vzz_1e21_V_per_m2": -9.89, "asymmetry": 0.0}}}, "structure": {"cell": {"a": 4.601, "c": 56.437}, "sites": [["Na", "6c", 0, 0, 0.2007], ["Na", "6c", 0, 0, 0.3979], ["Ag", "3a", 0, 0, 0], ["At", "3b", 0, 0, 0.5], ["At", "6c", 0, 0, 0.0985], ["At", "6c", 0, 0, 0.3033]], "relaxed_in": "r²SCAN+rVV10", "starting_structure": "a guess, made by putting other elements into another crystal's structure, with its cell estimated from like compounds, by learned potentials and a fit to DFT's volumes"}, "ground_state": {"method": "r²SCAN+rVV10", "program": "dft", "energy_above_hull_meV_per_atom": 17, "magnetic_order": "none"}, "run_times": {"this_property": ["r²SCAN+rVV10 single point with electric field gradients (10 atoms, 128 k-points): 34 s on 4 vCPUs (Intel Xeon)."]}}